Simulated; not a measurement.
{"material": "amorphous Si₅₈Al₃₆B₆ oxide", "family": "silicate glasses and oxynitrides", "design": {"base": "Si", "second": "Al", "second_percent": 36, "third": "B", "third_percent": 6, "fourth": null, "fourth_percent": 0, "nitrogen": 0}, "nominal_atomic_percent": {"Al": 12.9, "B": 2.15, "O": 64.16, "Si": 20.79}, "method": "One cell of this glass, which learned potentials quenched from the melt and DFT then relaxed. One cell's values scatter about the glass's. Springs kept the hot anions from pairing. So fast a quench leaves more disorder than a real glass has, and the composition may really crystallise or unmix. VASP then calculated the cells in r²SCAN+rVV10 at one k-point, without spin. A cell counts as relaxed if no force is over 0.15 eV/Å. A learned potential proposes how the ions follow a strain or a field, and directions in which it slides are pinned. That can leave one cell's modulus a fifth too high. The moduli are Voigt's averages, an upper bound. Neighbours are counted within 1.32 times the cation's usual distance to its three nearest anions, and their means are over the cations. The mean bond length averages each kind of bond's median. The formation energy is from the elements' crystals and molecules, whose runs had their own cutoff and k-meshes, with no correction. The electrons' responses are plain r²SCAN's. The spectrum is of independent electrons on a finer mesh, with the empty bands raised by HSE06's shift. Tauc's line is fitted where α is 30,000 to 200,000 per cm, and no gap is given where it ends well below the cells' lowest transitions. The index is at 633 nm, from ε∞ in a finite field, with that spectrum's dispersion.", "check_against_measurements": {"summary": "Against measurements on dense films and bulk glasses of oxides and oxynitrides, this method's mean error, and its root-mean-square error in a change, were: density 1% low and 5% (45 cases); Young's modulus 18% low and 21% (29 cases); index 1% high and 3% (34 cases); dielectric constant κ 3% low and 37% (76 cases); Tauc gap 13% low and 23% (31 cases, and 1 with no value). Over amorphous materials of all sorts, they were 1% high and 2% for 50 bond lengths, and 1% high and 13% for 53 coordination numbers. No formation energy or thermal conductivity was compared.", "properties": {"density": {"bar": "met", "least_change_taken_as_resolved": "12%"}, "Young's modulus": {"bar": "missed, with an error in a change of 21% (23% among films), against a bar of 11% and 64% for predicting no change", "least_change_taken_as_resolved": "26%"}, "refractive index": {"bar": "missed, with an error in a change of 4.1% among films, against a bar of 3.5% and 19% for predicting no change", "least_change_taken_as_resolved": "7%"}, "dielectric constant κ": {"bar": "missed, with an error in a change of 37% (45% among films), against a bar of 15% and 90% for predicting no change", "least_change_taken_as_resolved": "57%"}, "Tauc gap": {"bar": "missed, with an error in a change of 23%, against a bar of 9% and 39% for predicting no change", "least_change_taken_as_resolved": "26%"}, "mean bond length": {"bar": "missed, with an error in a change of 2.7% among films, against a bar of 2% and 22% for predicting no change", "least_change_taken_as_resolved": "4%"}, "mean coordination number": {"bar": "missed, with an error in a change of 13% (15% among films), against a bar of 10% and 69% for predicting no change", "least_change_taken_as_resolved": "17%"}}}, "atoms_in_the_cell": {"Al": 14, "B": 2, "O": 66, "Si": 21}, "density_g_per_cm3": 2.423, "youngs_modulus_gpa": 85.528, "mean_coordination": 4.054, "mean_bond_length_angstrom": 1.67, "formation_energy_ev_per_atom": -2.975, "static_dielectric_constant": 5.098, "refractive_index": 1.521, "tauc_gap_ev": 6.14, "bulk_modulus_gpa": 56.537, "shear_modulus_gpa": 34.27, "electronic_dielectric_constant": 2.284, "hse06_gap_between_levels_at_gamma_ev": 5.088, "failures": [], "structure_from_the_learned_potential": {"cubic_cell_side_angstrom": 11.213, "positions_angstrom": {"Al": [[8.87, 0.642, 1.965], [8.165, 3.228, 9.096], [0.045, 7.811, 8.2], [10.346, 10.361, 8.326], [9.417, 1.178, 10.333], [3.541, 4.886, 5.983], [5.135, 3.73, 0.171], [9.14, 5.802, 7.572], [2.784, 5.84, 3.571], [10.552, 3.727, 4.28], [4.074, 8.299, 10.2], [8.124, 8.281, 7.349], [4.396, 7.93, 2.166], [10.224, 2.668, 7.405]], "B": [[11.205, 6.551, 4.179], [1.664, 3.909, 7.689]], "O": [[2.861, 8.75, 2.306], [8.527, 4.519, 1.716], [0.661, 9.53, 8.788], [4.736, 0.998, 5.774], [6.379, 4.868, 0.326], [8.993, 4.044, 7.517], [3.291, 6.778, 9.888], [9.616, 10.831, 9.771], [0.681, 0.526, 2.164], [1.218, 6.968, 3.593], [2.955, 9.595, 10.159], [5.164, 2.004, 3.523], [5.294, 8.463, 9.023], [8.652, 3.684, 4.107], [5.159, 8.395, 0.516], [6.344, 10.863, 4.047], [6.724, 9.198, 7.004], [3.953, 6.296, 2.414], [7.702, 1.675, 10.241], [9.038, 1.014, 3.641], [10.202, 7.455, 4.257], [6.134, 10.773, 10.974], [10.994, 0.593, 7.423], [0.394, 9.309, 2.855], [1.468, 0.588, 9.538], [9.648, 2.217, 8.955], [8.429, 6.607, 0.198], [6.251, 4.271, 3.107], [1.599, 7.741, 7.217], [11.055, 5.291, 4.624], [9.726, 9.003, 7.424], [4.034, 3.606, 1.715], [4.755, 10.776, 7.905], [1.977, 4.651, 8.776], [3.092, 6.477, 5.335], [7.927, 8.745, 4.289], [8.393, 6.897, 6.168], [9.671, 10.4, 1.558], [1.479, 2.681, 0.959], [2.082, 4.067, 6.447], [4.301, 4.24, 9.817], [10.986, 2.87, 2.918], [7.945, 6.168, 3.697], [0.74, 10.014, 0.23], [10.298, 7.806, 9.831], [4.13, 8.546, 6.634], [8.7, 4.336, 10.285], [10.013, 2.482, 5.602], [4.673, 4.732, 7.238], [6.543, 3.508, 8.623], [7.725, 8.79, 10.539], [7.117, 9.508, 1.866], [8.167, 6.983, 8.656], [7.31, 1.148, 1.494], [4.298, 2.224, 8.084], [7.184, 1.818, 5.328], [2.397, 4.903, 0.163], [3.924, 4.294, 4.343], [10.756, 6.227, 7.664], [0.81, 2.757, 7.888], [1.836, 4.574, 2.796], [10.043, 1.696, 0.767], [2.193, 8.934, 4.899], [2.476, 0.759, 7.083], [5.307, 2.057, 11.173], [5.413, 8.435, 3.469]], "Si": [[5.867, 1.048, 4.648], [0.049, 10.318, 1.647], [8.765, 7.578, 10.156], [8.618, 7.326, 4.591], [2.71, 7.968, 6.124], [2.341, 3.958, 1.447], [6.679, 9.379, 3.437], [2.939, 5.261, 9.912], [0.207, 1.975, 1.683], [5.019, 3.646, 8.352], [4.829, 3.549, 3.232], [6.569, 1.094, 0.065], [7.98, 5.069, 0.268], [4.098, 0.848, 7.242], [8.633, 2.095, 4.695], [7.785, 4.699, 3.109], [1.718, 8.616, 3.39], [1.214, 1.079, 8.015], [6.586, 9.328, 0.336], [1.498, 10.184, 10.038], [5.235, 9.224, 7.631]]}}, "structure_relaxed_by_dft": {"cubic_cell_side_angstrom": 11.19, "positions_angstrom": {"Al": [[8.838, 0.632, 1.966], [8.155, 3.219, 9.078], [0.046, 7.782, 8.182], [10.323, 10.336, 8.298], [9.397, 1.165, 10.313], [3.54, 4.89, 5.966], [5.115, 3.736, 0.165], [9.117, 5.771, 7.554], [2.785, 5.828, 3.557], [10.545, 3.707, 4.282], [4.07, 8.289, 10.182], [8.107, 8.252, 7.339], [4.394, 7.912, 2.16], [10.203, 2.646, 7.392]], "B": [[0.007, 6.532, 4.175], [1.655, 3.92, 7.664]], "O": [[2.867, 8.74, 2.306], [8.516, 4.487, 1.705], [0.663, 9.514, 8.76], [4.714, 0.989, 5.76], [6.368, 4.866, 0.318], [8.968, 4.017, 7.493], [3.271, 6.782, 9.872], [9.578, 10.797, 9.735], [0.674, 0.506, 2.15], [1.229, 6.95, 3.579], [2.961, 9.594, 10.138], [5.156, 2.001, 3.507], [5.292, 8.442, 9.005], [8.641, 3.669, 4.098], [5.148, 8.382, 0.515], [6.329, 10.837, 4.046], [6.719, 9.181, 6.988], [3.951, 6.28, 2.396], [7.687, 1.676, 10.217], [9.002, 0.997, 3.639], [10.197, 7.444, 4.27], [6.114, 10.755, 10.948], [10.96, 0.596, 7.405], [0.38, 9.27, 2.836], [1.45, 0.598, 9.529], [9.649, 2.22, 8.957], [8.427, 6.602, 0.223], [6.242, 4.27, 3.102], [1.598, 7.72, 7.211], [11.045, 5.272, 4.62], [9.715, 8.966, 7.409], [4.026, 3.603, 1.708], [4.764, 10.769, 7.909], [1.963, 4.654, 8.756], [3.093, 6.479, 5.318], [7.921, 8.732, 4.286], [8.379, 6.874, 6.161], [9.633, 10.369, 1.536], [1.48, 2.663, 0.952], [2.071, 4.085, 6.421], [4.287, 4.247, 9.794], [10.964, 2.851, 2.915], [7.949, 6.159, 3.677], [0.731, 9.968, 0.221], [10.296, 7.78, 9.822], [4.118, 8.553, 6.622], [8.689, 4.351, 10.246], [9.995, 2.467, 5.595], [4.671, 4.737, 7.221], [6.532, 3.495, 8.611], [7.71, 8.772, 10.516], [7.106, 9.495, 1.864], [8.157, 6.963, 8.648], [7.286, 1.156, 1.491], [4.269, 2.234, 8.068], [7.158, 1.819, 5.329], [2.382, 4.897, 0.166], [3.916, 4.293, 4.333], [10.736, 6.196, 7.651], [0.814, 2.754, 7.862], [1.832, 4.557, 2.801], [10.016, 1.68, 0.765], [2.166, 8.927, 4.894], [2.466, 0.736, 7.074], [5.285, 2.066, 11.136], [5.409, 8.406, 3.467]], "Si": [[5.846, 1.048, 4.637], [0.034, 10.279, 1.633], [8.757, 7.562, 10.147], [8.613, 7.312, 4.586], [2.702, 7.96, 6.111], [2.331, 3.946, 1.445], [6.668, 9.36, 3.436], [2.92, 5.261, 9.893], [0.207, 1.964, 1.678], [5.008, 3.65, 8.339], [4.82, 3.546, 3.219], [6.545, 1.102, 0.06], [7.971, 5.062, 0.267], [4.087, 0.853, 7.232], [8.61, 2.084, 4.694], [7.778, 4.685, 3.1], [1.711, 8.599, 3.378], [1.205, 1.083, 7.998], [6.571, 9.312, 0.334], [1.497, 10.168, 10.015], [5.23, 9.218, 7.619]]}}, "run_times": ["melt and quench on the learned potential PET-MAD-S 1.6 (with VASP's single points, to correct its pressure), 5 runs (98 to 103 atoms): 2,875 to 6,053 s each on 4 vCPUs (AMD EPYC, Intel Xeon).", "r²SCAN+rVV10 relaxation in VASP, 6 runs (98 to 103 atoms): 141 to 399 s each on 16 vCPUs (AMD EPYC, Intel Xeon).", "r²SCAN response to a field in VASP, 4 runs (98 to 103 atoms): 783 to 1,101 s each on 16 vCPUs (AMD EPYC, Intel Xeon).", "r²SCAN+rVV10 force constants in VASP, 4 runs (98 to 103 atoms): 411 to 746 s each on 16 vCPUs (AMD EPYC, Intel Xeon).", "r²SCAN+rVV10 elastic constants in VASP, with no result: 600 s on 16 vCPUs (Intel Xeon).", "HSE06 levels in VASP, 4 runs (98 to 103 atoms): 91 to 168 s each on 16 vCPUs (AMD EPYC, Intel Xeon).", "r²SCAN optical spectrum in VASP, 4 runs (98 to 103 atoms): 419 to 821 s each on 16 vCPUs (AMD EPYC, Intel Xeon).", "r²SCAN response to a field in VASP (again, by damped steps, as the Born charges had missed their sum rule) (103 atoms): 1,517 s on 16 vCPUs (AMD EPYC).", "r²SCAN+rVV10 elastic constants in VASP, 5 runs (98 to 103 atoms): 544 to 1,048 s each on 16 vCPUs (AMD EPYC).", "melt and quench on the learned potential PET-MAD-S 1.6 (103 atoms): 10,898 s on 4 vCPUs (AMD EPYC)."]}